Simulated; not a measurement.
{"formula": "C7H15ClN2O", "space_group": "P2_1", "property": "refractive index and optical absorption", "method": {"name": "r²SCAN+rVV10 by independent particles, moved to HSE06's gap, without excitons, local fields, phonons or spin–orbit coupling", "program": "dft", "known_error": "In our tests on three crystals of molecules or rare-gas atoms the refractive index was 6 to 9% too high, partly because their relaxed cells are denser than the measured ones."}, "notes": ["The onsets rest on HSE06's gap, which is too narrow in such crystals, and leave out excitons, which lower a real edge and so take back much of that error, or reverse it. In our two tests, that gap lay 0.3 and 0.4 eV above the measured edge of absorption.", "Coordinates of k are in the reciprocal axes of the conventional cell.", "The remaining notes are on the crystal's structure and ground state.", "In a crystal of molecules, the gap in r²SCAN+rVV10 was typically 35 to 45% narrower than by G₀W₀ in our tests."], "structure": {"cell": {"a": 7.146, "b": 8.771, "c": 7.758, "beta": 106.22}, "sites": [["C", "2a", 0.0711, -0.0025, 0.2549], ["C", "2a", 0.0769, 0.8441, 0.1872], ["C", "2a", 0.1002, 0, 0.4601], ["C", "2a", 0.2664, 0.9268, 0.8614], ["C", "2a", 0.3037, 0.9436, 0.5535], ["C", "2a", 0.3966, 0.16, 0.7659], ["C", "2a", 0.4117, 0.4281, 0.1895], ["H", "2a", 0.0716, 0.5466, 0.8109], ["H", "2a", 0.0812, 0.1198, 0.4926], ["H", "2a", 0.1669, 0.4497, 0.5521], ["H", "2a", 0.1225, 0.9782, 0.821], ["H", "2a", 0.1828, 0.0663, 0.2196], ["H", "2a", 0.2566, 0.804, 0.8407], ["H", "2a", 0.2506, 0.2077, 0.7314], ["H", "2a", 0.3058, 0.8189, 0.5532], ["H", "2a", 0.3423, 0.9543, 1.0003], ["H", "2a", 0.3246, 0.4794, 0.2691], ["H", "2a", 0.3537, 0.4593, 0.0487], ["H", "2a", 0.4065, 0.9865, 0.484], ["H", "2a", 0.4202, 0.3048, 0.2062], ["H", "2a", 0.4725, 0.1855, 0.9052], ["H", "2a", 0.4781, 0.2047, 0.6778], ["O", "2a", 0.0379, 0.4063, 0.4918], ["N", "2a", 0.0796, 0.7211, 0.1346], ["N", "2a", 0.3852, 0.9904, 0.747], ["Cl", "2a", 0.4072, 0.5522, 0.7221]], "relaxed_in": "r²SCAN+rVV10", "starting_structure": "a measured one from the Crystallography Open Database"}, "values": {"refractive_index_at_long_wavelengths": 1.58, "electronic_permittivity": 2.5, "refractive_index_at_589_nm": 1.59, "refractive_index_at_589_nm_by_polarisation": {"nearly perpendicular to the bc plane": 1.57, "at 6° from c": 1.58, "along b": 1.63}, "birefringence_at_long_wavelengths": 0.06, "birefringence_at_589_nm": 0.064, "abbe_number": 60, "onset_of_direct_absorption_at_1_per_μm_eV": 6.79, "onset_above_band_gap_eV": 0.1, "onset_of_direct_absorption_at_10_per_μm_eV": 6.88, "direct_absorption_at_589_nm_per_μm": 0, "efficiency_of_an_ideal_solar_cell_0.5_μm_thick_by_direct_absorption_percent": 0.0}, "ground_state": {"method": "r²SCAN+rVV10", "program": "dft", "energy_above_hull_meV_per_atom": 179, "magnetic_order": "none"}, "notes_on_the_results": {"notes": ["Every transition is moved up by 1.09 eV, which makes the least direct gap 6.75 eV, as in HSE06. The band gap in HSE06 is 6.69 eV, and without phonons nothing is absorbed between the two.", "The transition across r²SCAN+rVV10's least direct gap, at the zone-boundary point k = (0, 0, 0.5), is weak: its Kane energy 2|p|²/m is 0.13 eV, as a mean over polarisations. The first transition at that point whose mean Kane energy is 1 eV or more lies 1.79 eV higher.", "Some polarisation reaches 1 per μm at 6.76 eV, and at 6.86 eV all of them do, a spread of 0.10 eV. The first polarisation lies along b and the last nearly perpendicular to the ab plane, 90° apart.", "Up to 14 eV, the mean ε₂, smoothed by 0.1 eV, has peaks of 0.63 at 7.2 eV, 3.3 at 9.3 eV and 3.5 at 12.8 eV."]}, "run_times": {"this_property": ["HSE06 single point with band energies (52 atoms, 20 k-points, bands at 9 k-points): 43 s on 16 vCPUs (AMD EPYC).", "r²SCAN+rVV10 single point with independent-particle optics (52 atoms, 40 k-points, 192 bands, k·p interpolation between the k-points): 44 s on 16 vCPUs (AMD EPYC).", "r²SCAN+rVV10 single point with independent-particle optics (52 atoms, 40 k-points, 1 k-point for the optics, 87 empty bands): 27 s on 16 vCPUs (AMD EPYC).", "Together these used 30 vCPU-minutes."]}}